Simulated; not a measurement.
{"formula": "SrNiIn2", "space_group": "Cmcm", "property": "optical response and colour of a metal", "method": {"name": "r²SCAN", "program": "dft", "known_error": "In our tests on 21 metals, its reflectance near 633 nm missed the measured one by 4 percentage points in the median, but by 19 to 28 in copper, TiN and AuAl₂, and in an earlier test by 38 in VN."}, "notes": ["The spectrum is that of independent particles, without local fields or spin–orbit coupling. The free electrons' damping isn't calculated, but taken as 0.1 eV. The transitions between bands are smeared by 0.1 eV, and their lifetimes, which would smooth peaks and dips, are left out.", "A reflectance is a flat surface's at normal incidence, and the colour is that of its mirror reflection in daylight. They and ε are means over polarisations. The film is free-standing and has that mean ε, and the sunlight is AM1.5G. The sphere is far smaller than the wavelength, and a value for a range is a mean over photon energy.", "The lowest plasmon is taken as the first energy at which ε₁ rises through zero with an ε₂ under 2, or under 5 if that zero is sharp. The strongest peak of energy loss can lie far higher. Over 8 eV ε₁ often grazes zero, so the plasmon can be many eV wide, and another zero could have counted. Its energy hasn't been tested against measurement."], "caution": "The crystal's structure or ground state is in some doubt; see the notes after the results.", "structure": {"cell": {"a": 4.613, "b": 18.326, "c": 4.693}, "sites": [["Sr", "4c", 0, 0.109, 0.25], ["Ni", "4c", 0, 0.315, 0.25], ["In", "4c", 0, 0.4526, 0.25], ["In", "4c", 0, 0.7498, 0.25]], "relaxed_in": "r²SCAN", "starting_structure": "a calculated one from the Alexandria database"}, "values": {"unscreened_plasma_energy_of_free_electrons_eV": 4.24, "least_unscreened_plasma_energy_over_polarisations_eV": 3.13, "polarisation_of_plasmon_and_onset": "along a", "lowest_plasmon_eV": 10.93, "interband_onset_eV": null, "reflectance_percent": {"450 nm": 55, "550 nm": 60, "633 nm": 64, "650 nm": 64}, "permittivity_at_633_nm": {"ε1": -8.9, "ε2": 14}, "interband_ε2": {"0.5 eV": 54, "0.75 eV": 44, "1 eV": 31, "1.25 eV": 28, "1.5 eV": 22, "2 eV": 13, "3 eV": 6.3, "5 eV": 5.2}, "plasmonic_quality_−ε1/ε2_at_633_nm": 0.66, "colour_CIELAB": {"L*": 82, "a*": 0, "b*": 5, "C*": 5}, "sunlight_absorbed_by_an_opaque_piece_percent": 37, "daylight_through_a_10_nm_film_percent": 35, "width_of_hyperbolic_range_eV": 0.0, "absorption_of_a_small_sphere_in_water_um2_per_um3": {"400 to 700 nm": 29, "700 to 1350 nm": 5.6}, "mean_interband_ε2_from_800_to_2500_nm": 35}, "ground_state": {"method": "r²SCAN", "program": "dft", "energy_above_hull_meV_per_atom": 86, "magnetic_order": "none"}, "notes_on_the_results": {"notes": ["The free electrons' plasma energy is 4.24 eV (4.9 along a, 3.1 along b and 4.5 along c). The plasmon is given for light polarised along a, where the crystal conducts best. That polarisation's ε₁ first rises through zero at 3.16 eV, but with an ε₂ of 5.5 that is too damped to count as a plasmon. The lowest zero that is sharp, or has little loss, is the plasmon at 10.93 eV.", "For light polarised along a, the ε₂ of the transitions between bands is already over 1 at 0.3 eV, the lowest energy that is looked at, so no onset is given. A clear window, in which it stays under 1 just above the plasmon, is looked for only where the plasmon lies under 5 eV.", "At 633 nm, by axis, ε is −8.1 + 11i along a, −13 + 14i along b and −5.6 + 15i along c. Depending on the polarisation, it reflects 63% along a, 70% along b and 58% along c, a contrast of 13 points by the unrounded values.", "The absorption of a small sphere of it in water has no strong, clear peak between 0.5 and 5 eV, but rises to 74 μm² per μm³ by 5 eV. The sphere's plasmon needs ε₁ near −3.5 and a small ε₂.", "From 4.25 eV to 5.31 eV, ε₁ is negative for one polarisation and positive for another, and that is the widest of several such stretches. But to count as hyperbolic it has to be larger in size than ε₂ in both, and no such range is 0.05 eV wide. Within that stretch it comes nearest at 5.08 eV, where ε is 1.2 + 5.7i along a, −0.51 + 5.1i along b and −1.6 + 5.4i along c.", "The remaining notes are on the crystal's structure and ground state.", "Another structure of this formula, one built by analogy with a form of SrPdIn₂, in space group Cmcm too but with its atoms arranged differently, lies 33 meV per atom below the crystal."]}, "run_times": {"this_property": ["r²SCAN single point with independent-particle optics (8 atoms, 320 k-points, 160-point k-mesh for the optics, 134 bands, k·p interpolation between the k-points): 2.7 min on 4 vCPUs (Intel Xeon)."]}}